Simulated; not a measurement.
{"formula": "TeCl4", "space_group": "C2/c", "property": "relaxed structure and formation energy", "method": {"name": "r²SCAN+rVV10", "program": "our DFT code", "known_error": "On crystals of molecules or chains in our tests, it missed measured formation enthalpies by 0.07 eV per atom and volumes by 3% on average. Its competing phases and elements may have used any of our builds. Put on one zero, their energies agreed within 0.13 meV per atom in nine of ten, but about one magnetic run in fifty ended in another state."}, "notes": ["A learned potential took the relaxation's first steps, and DFT finished it. No distortion of lower symmetry was looked for, except any that an order of spins or orbitals brings, so the crystal may be unstable against one.", "The values with spin–orbit coupling rest on a further run, with no atom moved. All the others leave it out. In our tests on six compounds, our DFT code and VASP differed by 0.01 eV per atom on average in the coupling's effect on the formation energy.", "The hull is built from a list of measured and predicted phases of these elements, in the same method. Most of those were relaxed by a learned potential and then loosely by DFT, which in a few left the potential's cell as it was.", "The cohesive energy is relative to free atoms, and not to free molecules.", "A label such as Te1 counts that element's sites, in the structure's order.", "The formation energy is relative to trigonal Te and Cl₂ molecules.", "Another structure of this formula may hold other molecules, as an isomer does, and then isn't a form of the same compound.", "In a crystal of molecules, the gap in r²SCAN+rVV10 was typically 35 to 45% narrower than by G₀W₀ in our tests.", "With spin–orbit coupling a gap in r²SCAN+rVV10 is usually too narrow, so it needn't be nearer the real one than the gap without."], "caution": "Some of these results are doubtful; see the notes after them.", "values": {"formation_energy_eV_per_atom": -0.803, "energy_above_hull_meV_per_atom": 0, "cohesive_energy_eV_per_atom": 2.35, "band_gap_eV": 3.22, "gap_is_direct": false, "least_direct_gap_eV": 3.29, "density_g_per_cm3": 3.07, "volume_Å3_per_atom": 29.16, "magnetic_order": "none", "formation_energy_with_spin_orbit_eV_per_atom": -0.793, "band_gap_with_spin_orbit_eV": 3.04, "least_direct_gap_with_spin_orbit_eV": 3.1, "dimensions_of_bonding": 0, "is_polar": false, "nearest_neighbours_Å": {"Te–Cl": 2.34}, "neighbours": {"Te1 and Te2": "6 Cl (3 at 2.34 to 2.36 and 3 at 2.89 to 2.94 Å) [TeCl₃ trigonal pyramid]", "Cl1 and Cl5": "3 Te at 2.89 to 2.94 Å", "Cl2, Cl3, Cl4, Cl6, Cl7 and Cl8": "1 Te at 2.34 to 2.36 Å"}, "lowest_mixture_of_other_formulas": [{"formula": "TeCl6", "space_group": "R-3", "share_of_atoms": 0.84, "formation_energy_eV_per_atom": -0.604, "structure_is_from": "OQMD"}, {"formula": "TeCl", "space_group": "C2/m", "share_of_atoms": 0.16, "formation_energy_eV_per_atom": -0.488, "structure_is_by_analogy": true}], "energy_above_that_mixture_meV_per_atom": -218}, "measured": ["Measured at an unlisted temperature: a = 17.076 Å, b = 10.404 Å, c = 15.252 Å and β = 116.82° (Buss and Krebs, Inorganic Chemistry 10, 2795, 1971; COD 4344202). The relaxed volume is 3.5% smaller. In the measured cell, the relaxed fractional coordinates put every atom within 0.14 Å of its measured place.", "The measured melting point is 497 K (quoted by Seko et al., arXiv:1310.1546, 2013).", "Measured: cohesive energy 2.11 eV per atom (heats of formation).", "Measured: density 3 g/cm³ (298 K).", "Measured: density 3.01 g/cm³ (single crystal).", "Measured: formation enthalpy -326.4 kJ/mol, or -0.6766 eV/atom (298 K).", "Measured: formation enthalpy -323 kJ/mol (298 K).", "Measured: formation enthalpy -326.4 kJ/mol (298 K).", "Measured: volume 29.59 Å³/atom (173 K, diffraction).", "Measured: volume 30.23 Å³/atom (diffraction)."], "structure": {"cell": {"a": 16.757, "b": 10.417, "c": 14.973, "beta": 116.8}, "sites": [["Te", "8f", 0.0011, 0.2309, 0.3925], ["Te", "8f", 0.1435, 0.4773, 0.821], ["Cl", "8f", 0.0002, 0.4899, 0.8804], ["Cl", "8f", -0.0002, 0.0065, 0.3769], ["Cl", "8f", 0.1131, 0.2412, 0.0583], ["Cl", "8f", 0.1183, 0.2388, 0.5549], ["Cl", "8f", 0.1346, 0.244, 0.3179], ["Cl", "8f", 0.133, 0.2517, 0.8124], ["Cl", "8f", 0.2468, 0.4917, 0.7557], ["Cl", "8f", 0.2484, 0.4828, 0.9906]], "relaxed_in": "r²SCAN+rVV10", "before_relaxation": {"source": "a measured one from the Crystallography Open Database", "space_group": "C2/c", "cell": {"a": 17.076, "b": 10.404, "c": 15.252, "beta": 116.82}, "sites": [["Te", "8f", 0.0026, 0.233, 0.3911], ["Te", "8f", 0.1421, 0.4726, 0.819], ["Cl", "8f", 0.0004, 0.4872, 0.8784], ["Cl", "8f", 0.0009, 0.0115, 0.3774], ["Cl", "8f", 0.1064, 0.2408, 0.0585], ["Cl", "8f", 0.1166, 0.2384, 0.5472], ["Cl", "8f", 0.1334, 0.2482, 0.3156], ["Cl", "8f", 0.1339, 0.2503, 0.8107], ["Cl", "8f", 0.2426, 0.4855, 0.7566], ["Cl", "8f", 0.2451, 0.4745, 0.9826]]}}, "notes_on_the_results": {"notes": ["Through its 6 Cl, each Te shares edges with 3 Te.", "The strongest bonds, judged by their lengths, form separate Te₄Cl₁₆ groups, and the shortest contact between those is Cl–Cl at 3.58 Å.", "Another structure of this formula, one built by analogy with a form of TeI₄, in space group I4_1/amd, is level with the crystal, and has nearly the same volume.", "The relaxed crystal is itself among the listed phases, one from the Materials Project, and the Materials Project or the COD lists a sample in its space group.", "No moments survive from a start with parallel spins.", "The band gap is indirect, from a point near k = (0.76, 0.05, −0.54) to the zone-boundary point k = (0.5, 0.5, 0). The least direct gap lies at a point near k = (0, 0.44, 0). Here k is in the reciprocal axes of the conventional cell.", "Its band edges weren't searched for again with spin–orbit coupling, so its gap with that may be too wide."]}, "run_times": {"relaxation_and_ground_state": ["The learned potential PET-MAD, first guess at the structure, which DFT may not use (40 atoms): 17 s on 4 vCPUs (AMD EPYC).", "Our DFT code, r²SCAN+rVV10 single point, 2 runs (40 atoms): 7 s (9 k-points) and 16 s (15 k-points, spin-polarised) on 16 vCPUs (AMD EPYC).", "Our DFT code, r²SCAN+rVV10 relaxation, 2 runs (40 atoms): 21 s (45 k-points, 2 steps) and 25 s (15 k-points, 8 steps) on 16 vCPUs (AMD EPYC).", "Our DFT code, r²SCAN+rVV10 single point with band energies, 3 runs (40 atoms, 15 k-points): from 22 s (bands at 30 k-points) to 48 s (bands at 29 k-points) on 16 vCPUs, summing to 99 s.", "Our DFT code, r²SCAN+rVV10+SOC single point with band energies (40 atoms, 9 k-points, bands at 12 k-points): 1.8 min on 16 vCPUs (Intel Xeon).", "Together these used 75 vCPU-minutes."]}}